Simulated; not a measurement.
{"formula": "CoHfF6", "space_group": "C2/m", "property": "refractive index and optical absorption", "method": {"name": "r²SCAN+U+rVV10 by independent particles, moved to HSE06's gap, without excitons, local fields, phonons or spin–orbit coupling", "program": "dft", "known_error": "We have no test on magnets, and in our tests on 54 other crystals with direct gaps over 1.2 eV, it missed the refractive index measured below the gap by 3% on average."}, "notes": ["In a magnet one shift for all transitions is crude, and those within an ion's own shell, which colour many such crystals, are missing. Local fields would lower the index and the absorption most for light polarised perpendicular to its layers. In our tests on four layered semiconductors, that index less the one within the layers was 0.2 to 0.6 too high, so a large birefringence may be half the real one, and a small one many times too small or of the wrong sign.", "The onsets share the error of HSE06's gap. In our tests on 44 magnetic insulators of 3d metals, HSE06 missed the measured gap, mostly an edge of absorption, by 0.7 eV on average, and was usually too wide.", "The remaining notes are on the crystal's structure and ground state.", "In our tests on five chlorides and bromides, the gap in r²SCAN with a U was up to 1.5 eV too narrow. We have tested no fluoride, whose gap may be several eV too narrow.", "r²SCAN+U+rVV10 can choose the wrong magnetic order, or give one to a crystal that really has none."], "values": {"refractive_index_at_long_wavelengths": 1.54, "electronic_permittivity": 2.36, "refractive_index_at_589_nm": 1.55, "refractive_index_at_589_nm_by_polarisation": {"along b": 1.51, "at 37° from c": 1.55, "at 50° from a": 1.58}, "birefringence_at_long_wavelengths": 0.069, "birefringence_at_589_nm": 0.072, "abbe_number": 77, "onset_of_direct_absorption_at_1_per_μm_eV": 7.01, "onset_above_band_gap_eV": 1.8, "onset_of_direct_absorption_at_10_per_μm_eV": 7.36, "direct_absorption_at_589_nm_per_μm": 0, "efficiency_of_an_ideal_solar_cell_0.5_μm_thick_by_direct_absorption_percent": 0.0}, "structure": {"cell": {"a": 5.103, "b": 8.205, "c": 5.103, "beta": 102.79}, "sites": [["Co", "2a", 0, 0, 0], ["Hf", "2d", 0, 0.5, 0.5], ["F", "4i", 0.254, 0, 0.7545], ["F", "8j", 0.2464, 0.3435, 0.7401]], "relaxed_in": "r²SCAN+U+rVV10 (U = 2.3 eV on Co)", "starting_structure": "a calculated one from the Alexandria database"}, "ground_state": {"method": "r²SCAN+U+rVV10", "program": "dft", "energy_above_hull_meV_per_atom": 100, "magnetic_order": "antiferromagnetic"}, "notes_on_the_results": {"notes": ["Every transition is moved up by 1.15 eV, which makes the least direct gap 5.21 eV, as in HSE06. That is also its band gap.", "The transition across r²SCAN+U+rVV10's least direct gap is forbidden or nearly so: its Kane energy 2|p|²/m is under 0.01 eV. No transition at that point up to 3.0 eV higher has a mean Kane energy of 1 eV.", "Direct absorption that is under 1 per μm, but can still matter in a thick piece, begins at the least direct gap of 5.21 eV.", "Some polarisation reaches 1 per μm at 6.98 eV, and at 7.17 eV all of them do, a spread of 0.18 eV. The first polarisation lies at 46° from a and the last along b, 90° apart.", "Up to 12 eV, the mean ε₂, smoothed by 0.1 eV, has peaks of 0.48 at 7.4 eV, 0.73 at 8.1 eV and 3.5 at 10.2 eV.", "The remaining notes are on the crystal's structure and ground state.", "Another structure of this formula, one built by analogy with a form of CoZrF₆, in space group R-3, lies 64 meV per atom below the crystal."]}, "run_times": {"this_property": ["HSE06 single point with band energies (16 atoms, 30 k-points, bands at 5 k-points, spin-polarised): 40 s on 16 vCPUs (Intel Xeon).", "r²SCAN+U+rVV10 single point with independent-particle optics (16 atoms, 189 k-points, 152 bands, k·p interpolation between the k-points, spin-polarised): 3.0 min on 16 vCPUs (Intel Xeon).", "r²SCAN+U+rVV10 single point with independent-particle optics (16 atoms, 189 k-points, 1 k-point for the optics, 48 empty bands, spin-polarised): 28 s on 16 vCPUs (AMD EPYC).", "Together these used 66 vCPU-minutes."]}}